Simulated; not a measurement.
{"formula": "Cs2MnTiSe4", "space_group": "Fddd", "property": "relaxed structure and formation energy", "method": {"name": "r²SCAN+rVV10", "program": "dft"}, "notes": ["A learned potential took the relaxation's first steps, and DFT finished it. No distortion of lower symmetry was looked for, except any that an order of spins or orbitals brings, so the crystal may be unstable against one.", "The hull is built from a list of measured and predicted phases of these elements, in the same method. Most of those were relaxed by a learned potential and then loosely by DFT, which in a few left the potential's cell as it was.", "In our tests the cohesive energies of 22 transition metals missed by 0.4 eV per atom on average, and a compound carries its elements' errors in proportion.", "The formation energy is relative to bcc Cs, antiferromagnetic δ-Mn (lower in r²SCAN+rVV10 than its usual form), ω-Ti (lower in r²SCAN+rVV10 than its usual form) and trigonal Se.", "Our list of phases has no other structure of this formula, so none was compared.", "Without a U, the gap in r²SCAN+rVV10 of a compound with moments on an open d shell can be several times too narrow.", "r²SCAN+rVV10 can choose the wrong magnetic order, or give one to a crystal that really has none."], "values": {"formation_energy_eV_per_atom": -1.378, "energy_above_hull_meV_per_atom": 5, "cohesive_energy_eV_per_atom": 3.97, "band_gap_eV": 1.17, "gap_is_direct": false, "least_direct_gap_eV": 1.59, "density_g_per_cm3": 4.2, "volume_Å3_per_atom": 33.87, "magnetic_order": "antiferromagnetic", "kind_of_order_is_decided_in_this_method": true, "net_moment_μB_per_formula_unit": 0.0, "dimensions_of_bonding": 3, "is_polar": false, "nearest_neighbours_Å": {"Ti–Se": 2.4, "Mn–Se": 2.5, "Cs–Se": 3.7}, "neighbours": {"Cs": "8 Se at 3.70 to 3.85 Å", "Mn": "4 Se at 2.50 Å and 2 Ti at 3.04 Å [MnSe₄ tetrahedron, angles 100 to 115°]", "Ti": "4 Se at 2.40 Å and 2 Mn at 3.04 Å [TiSe₄ tetrahedron]", "Se": "1 Ti at 2.40 Å, 1 Mn at 2.50 Å (Ti–Se–Mn 77°) and 4 Cs at 3.70 to 3.85 Å"}, "lowest_mixture_of_other_formulas": [{"formula": "Cs2TiSe3", "space_group": "Cmcm", "share_of_atoms": 0.5, "formation_energy_eV_per_atom": -1.516, "structure_is_by_analogy": true}, {"formula": "Cs2Mn3Se4", "space_group": "Ibam", "share_of_atoms": 0.375, "formation_energy_eV_per_atom": -1.233, "structure_is_from": "the Materials Project"}, {"formula": "TiSe2", "space_group": "P-3m1", "share_of_atoms": 0.125, "formation_energy_eV_per_atom": -1.304, "structure_is_from": "the Materials Project"}], "energy_above_that_mixture_meV_per_atom": 5}, "structure": {"origin_choice": 2, "cell": {"a": 6.081, "b": 14.153, "c": 25.186}, "sites": [["Cs", "16g", 0.125, 0.125, 0.3017], ["Mn", "8a", 0.125, 0.125, 0.125], ["Ti", "8b", 0.125, 0.125, 0.625], ["Se", "32h", 0.1117, 0.278, 0.8218]], "relaxed_in": "r²SCAN+rVV10", "before_relaxation": {"source": "a guess, made by putting other elements into another crystal's structure, and relaxing or resizing it with learned potentials", "space_group": "Fddd", "origin_choice": 2, "cell": {"a": 6.07, "b": 14.769, "c": 25.941}, "sites": [["Cs", "16g", 0.125, 0.125, 0.3013], ["Mn", "8a", 0.125, 0.125, 0.125], ["Ti", "8b", 0.125, 0.125, 0.625], ["Se", "32h", 0.11, 0.2806, 0.8235]]}}, "notes_on_the_results": {"notes": ["Through its 4 Se, Mn shares edges with 2 Ti. Through its 4 Se, Ti shares edges with 2 Mn. That count leaves out Cs.", "The relaxed crystal is itself among the listed phases, one built by analogy with a form of Cs₂MnTiS₄.", "The band gap is indirect, from a point near k = (0.5, 0.09, 0.01) to Γ. The least direct gap lies at a point near k = (0.36, 0, 0). Here k is in the reciprocal axes of the conventional cell."], "on_the_method": {"known_error": "On compounds with a large volume per atom in our tests, it missed measured formation enthalpies by 0.06 eV per atom and volumes by 1.7% on average. Its competing phases and elements may have used any of our builds. Put on one zero, their energies agreed within 0.13 meV per atom in nine of ten, but about one magnetic run in fifty ended in another state."}}, "run_times": {"relaxation_and_ground_state": ["The learned potential PET-OMat, first guess at the structure, which DFT may not use (16 atoms): 12 s on 4 vCPUs (Intel Xeon).", "r²SCAN+rVV10 single point, 5 runs (16 atoms, spin-polarised): from 21 s to 31 s (both of those: 15 k-points, light settings) on 4 vCPUs (Intel Xeon), summing to 2.3 min.", "r²SCAN+rVV10 single point, 5 runs (spin-polarised): from 13 s (32 atoms, 12 k-points, light settings) to 30 s (16 atoms, 80 k-points) on 16 vCPUs, summing to 1.7 min.", "r²SCAN+rVV10 relaxation (16 atoms, 20 k-points, spin-polarised, 7 steps): 13 s on 16 vCPUs (AMD EPYC).", "r²SCAN+rVV10 single point with band energies, 3 runs (16 atoms, 80 k-points, spin-polarised): from 42 s (bands at 15 k-points) to 63 s (bands at 26 k-points) on 16 vCPUs (Intel Xeon), summing to 2.8 min.", "Together these used 85 vCPU-minutes."]}}